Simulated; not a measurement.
{"formula": "BaSb2Xe5F22", "space_group": "Fmmm", "property": "orbital make-up of the electronic states", "method": {"name": "r²SCAN, with Löwdin's projections of the states", "program": "our DFT code", "known_error": "In our tests on 61 crystals, our DFT code and VASP agreed within 0.05 eV on a centre and 1 point on a share nine times in ten, but another choice of orbitals often changes a share by 10 to 60% of itself, and typically moves a centre by 0.1 eV, or by 0.3 for an early metal's d and 0.7 for a metal's p."}, "notes": ["Our DFT code projects the states on free atoms' orbitals, made orthogonal by Löwdin's method, and our own script averages over energy, so counts and shares are approximate.", "A shell's centre is the mean energy of the middle 80% of its filled states, over all its element's atoms, and its marks are the means around their 10% and 90% points. Its count includes its share of the bonds, so a formally empty shell has one too.", "What a shell has below the lowest energy that is counted, as in the 2s bands of N, O and F, is left out, so its count can be short.", "Energies are from the valence-band top, and states are counted down to −12 eV, or −17 for Ba 5p and Sb 5s. A shell may have gaps between its marks, so its centre is a mean and needn't be a level. Weight in a distant band can pull a mark far out, and the centre too.", "The shares of the highest filled and the lowest empty state are means over any states that are degenerate with them. Those within 0.3 eV can differ, since a flatter band nearby can outweigh that state.", "The rest of the states lies in shells that aren't named, such as most elements' outer s, or in no orbital, as between the atoms. Most metals' empty p shells aren't projected on, so their neighbours' counts and shares take in part of that weight.", "The empty d shell of Ba is projected on for the shares, and not for the counts.", "The d shell of Ba is wide enough to take in part of the neighbours' states, so its weight in the filled states can be too high.", "These states are calculated without spin–orbit coupling, which would split Ba 5p, Sb 5p and Xe 5p.", "The remaining notes are on the crystal's structure and ground state.", "The gap of a halide in r²SCAN is typically 25 to 35% too narrow, by our tests."], "values": {"filled_shells": {"Ba 5p": {"electrons_per_atom": 6.0, "centre_eV": -9.52, "lower_mark_eV": -9.6, "upper_mark_eV": -8.2}, "Sb 5s": {"electrons_per_atom": 0.6, "centre_eV": -7.94, "lower_mark_eV": -8.1, "upper_mark_eV": -7.8}, "Sb 5p": {"electrons_per_atom": 0.8, "centre_eV": -4.82, "lower_mark_eV": -5.1, "upper_mark_eV": -3.4}, "Xe 5p": {"electrons_per_atom": 4.6, "centre_eV": -2.27, "lower_mark_eV": -5.3, "upper_mark_eV": -0.4}, "F 2p": {"electrons_per_atom": 5.6, "centre_eV": -2.64, "lower_mark_eV": -5.0, "upper_mark_eV": -1.3}}, "shares_within_0.3_eV_of_the_valence_band_top_percent": {"F 2p": 51, "Xe 5p": 48, "the rest": 1}, "shares_within_0.3_eV_of_the_conduction_band_bottom_percent": {"Xe 5p": 58, "F 2p": 31, "Ba 5d": 2, "the rest": 9}, "shares_of_the_highest_filled_state_percent": {"F 2p": 51, "Xe 5p": 48, "the rest": 1}, "shares_of_the_lowest_empty_state_percent": {"Xe 5p": 56, "F 2p": 28, "Ba 5d": 1, "Sb 5s": 1, "the rest": 14}}, "structure": {"cell": {"a": 12.271, "b": 13.779, "c": 13.706}, "sites": [["Ba", "4a", 0, 0, 0], ["Sb", "8d", 0.25, 0, 0.25], ["Xe", "4b", 0, 0, 0.5], ["Xe", "8c", 0, 0.25, 0.25], ["Xe", "8e", 0.25, 0.25, 0], ["F", "8h", 0, 0.3544, 0], ["F", "16m", 0, 0.1787, 0.1215], ["F", "16n", 0.1227, 0, 0.1704], ["F", "16o", 0.1838, 0.1162, 0], ["F", "32p", 0.1857, 0.0971, 0.3284]], "relaxed_in": "r²SCAN", "starting_structure": "a measured one from the Crystallography Open Database"}, "ground_state": {"method": "r²SCAN", "program": "our DFT code", "energy_above_hull_meV_per_atom": 0, "magnetic_order": "none"}, "notes_on_the_results": {"notes": ["The highest energy at which Ba 5p holds most of the states is −9.42 eV, and the next band begins 1.35 eV above that."]}, "run_times": {"this_property": ["Our DFT code, r²SCAN single point with density of states, 2 runs (30 atoms, 4×4×4 k-mesh, 8×8×8 k-mesh for the density of states): 74 to 75 s each on 16 vCPUs (AMD EPYC).", "Of these, the runs added for the analysis of the shells (methods run: r²SCAN) used 20 vCPU-minutes.", "Of these, the runs added for the analysis of the band edges (methods run: r²SCAN) used 20 vCPU-minutes.", "A calculation may also rest on runs that weren't added for it."]}}